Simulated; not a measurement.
{"formula": "AgBiW2O8", "space_group": "I-4", "property": "electric field gradients and quadrupole couplings", "method": {"name": "r²SCAN", "program": "dft", "known_error": "In our tests on 74 crystals, 83 quadrupole couplings of various elements lay typically 10% from the measured ones, and within 25% four times in five, though small ones can be far off."}, "notes": ["The gradients are for atoms at rest. Vzz is the tensor's principal value of largest size. A coupling is the size of eQVzz/h, for the isotope's tabulated quadrupole moment Q (Stone, IAEA, INDC(NDS)-0833, 2021, and for Bi arXiv:2503.19488). A site's number counts its element's sites in the structure's order. The gradients are calculated with harder PAW data than usual, which can change the gradients at elements other than Bi by about a tenth.", "Spin–orbit coupling is left out, which can move the gradients at and beside Bi and W. In our tests it moved some heavy elements' by next to nothing, and Bi's in Bi₂Se₃ by over half.", "The remaining notes are on the crystal's structure and ground state.", "r²SCAN puts Cu's and Ag's filled d levels too high, so such a compound's gap is typically 0.8 to 1.5 eV too narrow, and can close.", "With spin–orbit coupling a gap in r²SCAN is usually too narrow, so it needn't be nearer the real one than the gap without."], "caution": "Some of these results are doubtful; see the notes after them.", "structure": {"cell": {"a": 5.311, "c": 11.467}, "sites": [["Ag", "2a", 0, 0, 0], ["Bi", "2c", 0, 0.5, 0.25], ["W", "2b", 0, 0, 0.5], ["W", "2d", 0, 0.5, 0.75], ["O", "8g", 0.1457, 0.237, 0.4116], ["O", "8g", 0.1592, 0.7371, 0.8331]], "relaxed_in": "r²SCAN", "starting_structure": "a calculated one from the Open Quantum Materials Database"}, "values": {"sites": {"Ag": {"Vzz_1e21_V_per_m2": -1.72, "asymmetry": 0.0}, "Bi": {"Vzz_1e21_V_per_m2": -2.23, "asymmetry": 0.0, "Vzz_axis": "along c", "isotope": "209Bi", "quadrupole_coupling_size_MHz": 22.7, "highest_NQR_line_MHz": 3.79}, "W1": {"Vzz_1e21_V_per_m2": 2.26, "asymmetry": 0.0}, "W2": {"Vzz_1e21_V_per_m2": 24.6, "asymmetry": 0.0}, "O1": {"Vzz_1e21_V_per_m2": 3.13, "asymmetry": 0.6, "isotope": "17O", "quadrupole_coupling_size_MHz": 1.94, "highest_NQR_line_MHz": 0.547}, "O2": {"Vzz_1e21_V_per_m2": 2.95, "asymmetry": 0.93, "isotope": "17O", "quadrupole_coupling_size_MHz": 1.82, "highest_NQR_line_MHz": 0.488}}}, "ground_state": {"method": "r²SCAN", "program": "dft", "energy_above_hull_meV_per_atom": 11, "magnetic_order": "none"}, "notes_on_the_results": {"notes": ["By Löwdin's projections, Bi's p orbital along the axis of Vzz holds 0.48 electrons, and the two across it 0.47 each on average. These counts move charge from anions to cations, so they compare only between sites with like neighbours, and to about 0.03 electron. In our tests an imbalance of under 0.2 electron followed the gradient poorly.", "Where the asymmetry is near 1, Vzz's sign and axis say little.", "The remaining notes are on the crystal's structure and ground state.", "The crystal lies 11 meV per atom above another structure of this formula, one from the Materials Project in space group C2/m."]}, "run_times": {"this_property": ["r²SCAN single point with electric field gradients (12 atoms, 245 k-points, 800 eV cutoff): 54 s on 4 vCPUs (AMD EPYC).", "r²SCAN single point (12 atoms, 245 k-points): 21 s on 4 vCPUs (AMD EPYC).", "Together these used 5.0 vCPU-minutes."]}}